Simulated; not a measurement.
{"formula": "LiBi3O4At2", "space_group": "Amm2", "property": "refractive index and optical absorption", "method": {"name": "r²SCAN with spin–orbit coupling, by independent particles, with the shift that would give HSE06's gap without the coupling, and without excitons, local fields or phonons", "program": "dft", "known_error": "In our tests it missed 15 measured gaps of compounds of Tl, Pb or Bi by 0.4 eV on average, mostly too low, and eight refractive indices were 4% too high."}, "notes": ["Each transition is smeared by 0.1 eV, which limits how well an onset is placed.", "The remaining notes are on the crystal's structure and ground state.", "Nearly all the compounds of At from which the hull is built are copies of like elements' compounds, so a missing competing phase is likelier than usual.", "Spin–orbit coupling, left out unless a result names it, is strong in At. In our r²SCAN tests it raised four astatides' formation energies by 0.2 eV per At atom, lowered KAtF₄'s by as much, and narrowed the astatides' gaps by up to 0.9 eV.", "The ground state's two gaps alone don't show whether spin–orbit coupling has inverted the bands.", "The gap in r²SCAN is typically 20 to 30% too narrow, by our tests.", "With spin–orbit coupling a gap in r²SCAN is usually too narrow, unless the bands are inverted, so it needn't be nearer the real one than the gap without."], "caution": "Some of these results are doubtful; see the notes after them.", "structure": {"cell": {"a": 5.63, "b": 5.639, "c": 13.755}, "sites": [["Li", "2a", 0, 0, 0], ["Bi", "2a", 0, 0, 0.3775], ["Bi", "2b", 0.5, 0, 0.5401], ["Bi", "2b", 0.5, 0, 0.8797], ["O", "8f", 0.2539, 0.2453, 0.4585], ["At", "2a", 0, 0, 0.7183], ["At", "2b", 0.5, 0, 0.2076]], "relaxed_in": "r²SCAN", "starting_structure": "a guess, made by putting other elements into another crystal's structure, with its cell estimated from like compounds, by learned potentials and a fit to DFT's volumes"}, "values": {"refractive_index_at_long_wavelengths": 2.84, "electronic_permittivity": 8.07, "refractive_index_at_589_nm": 3.05, "refractive_index_at_589_nm_by_polarisation": {"along a": 3.05, "along b": 3.14, "along c": 2.98}, "birefringence_at_long_wavelengths": 0.303, "birefringence_at_589_nm": 0.158, "abbe_number": null, "onset_of_direct_absorption_at_1_per_μm_eV": 1.07, "onset_above_band_gap_eV": 0.08, "onset_of_direct_absorption_at_10_per_μm_eV": 2.15, "direct_absorption_at_589_nm_per_μm": 9.5, "efficiency_of_an_ideal_solar_cell_0.5_μm_thick_by_direct_absorption_percent": 28.2}, "ground_state": {"method": "r²SCAN", "program": "dft", "energy_above_hull_meV_per_atom": 0, "magnetic_order": "none"}, "notes_on_the_results": {"notes": ["Every transition is moved up by 0.36 eV, which without the coupling would make the least direct gap 2.37 eV, as in HSE06. The coupling narrows r²SCAN's least direct gap by 1.31 eV, to 0.70 eV, which the shift makes 1.07 eV. It narrows r²SCAN's band gap by 0.79 eV, and the same change turns the 1.78 eV in HSE06 into 0.99 eV.", "Some polarisation reaches 1 per μm at 1.07 eV, and at 1.57 eV all of them do, a spread of 0.50 eV. By axis, it is first reached at 1.07 eV along a, 1.07 eV along b and 1.57 eV along c.", "Up to 8 eV, the mean ε₂, smoothed by 0.1 eV, has a peak of 7.7 at 5.4 eV.", "Light of 589 nm lies above the direct gap, so the index there is the real part of a complex one, which we haven't tested and which can change fast with the wavelength. The mean index rises by 0.0576 from 656 to 486 nm, for an Abbe number of 35.7, which doesn't count, since the crystal absorbs at or near those wavelengths.", "Sunlight (AM1.5G) offers 48.9 mA/cm² above the band gap of 0.99 eV, of which a film 500 nm thick on a mirror, with no reflection at its front, absorbs 44.0 by direct transitions. With only the radiative loss of a perfect absorber with that gap, a film's efficiency would be 28.2%.", "Without the coupling, by the same functional and shift, absorption would reach 1 per μm at 2.38 eV, which is 0.60 eV above its band gap of 1.78 eV; the spread between polarisations would be 0.47 eV; the index at 589 nm would be 2.84; a film's efficiency would be 10.1%."]}, "run_times": {"this_property": ["r²SCAN single point, 2 runs (10 atoms): 17 s (48 k-points) and 39 s (200 k-points) on 4 vCPUs (Intel Xeon).", "HSE06 single point with band energies (10 atoms, 90 k-points, bands at 3 k-points): 32 s on 16 vCPUs (Intel Xeon).", "r²SCAN+SOC single point with band energies (10 atoms, 48 k-points, with a search for the band edges over many further k-points): 4.6 min on 16 vCPUs (Intel Xeon).", "r²SCAN+SOC single point with independent-particle optics (10 atoms, 162 k-points, 4,374-point k-mesh for the optics, 84 empty bands): 47 min on 32 vCPUs (Intel Xeon).", "r²SCAN single point with independent-particle optics (10 atoms, 162 k-points, 4,374-point k-mesh for the optics, 42 empty bands): 8.7 min on 16 vCPUs (Intel Xeon).", "r²SCAN single point with independent-particle optics (10 atoms, 72 k-points, 42 empty bands, k·p interpolation between the k-points): 7.5 min on 4 vCPUs (Intel Xeon).", "Together these used 29 vCPU-hours."]}}